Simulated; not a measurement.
{"material": "amorphous SiO₂/largely crystalline HfO₂ with an oxide layer of 75% Zr and 25% P", "family": "dipole layers between amorphous silica and largely crystalline hafnia", "design": {"dopant": "P", "codopant": "Zr", "share": 75}, "added_cations_1e14_per_cm2": {"P": 1.81, "Zr": 5.44}, "method": "Learned potentials made this structure. NEP89 quenched the two films, and PET-MAD relaxed them, and then, with every mass set to 25 u, melted the middle of the stack at 5000 K, held it at 3200 K for 4.5 ps, cooled it to 1400 K in 9 ps and then to 100 K, and relaxed it. r²SCAN at 500 eV (PAW, Γ point, dipole correction) then relaxed it for up to 12 steps, towards 0.12 eV/Å. Atoms tagged 0 stayed where the potentials put them, and those tagged 2 moved as one body. The undoped stacks' and crystalline oxides' values were calculated beforehand in the DFT code, with the same PAW files. A threshold shift is the vacuum step of a blank, which is the same stack with a layer of HfO₂, less this stack's. In trials with P alone, no chain of bonds joined the silica to the hafnia in 3 of 16 cells. The shift of such a cell is that of two separate faces with the oxide between them, and not of a bonded gate stack.", "check_against_measurements": "This method missed its check: for six elements, differences between mean shifts were 0.32 V off, where 0.25 was allowed and predicting no change gives 0.44. That supports a large change's direction, and not its size. The other quantities are unchecked. No measured shift was compared for P. No measured shift was compared for Zr.", "limits": "There is no silicon channel, gate metal or fixed charge, and the layer was put at the interface by hand. The potentials have no explicit long-range electrostatics. PET-MAD's energies favour large dipoles more than r²SCAN's do, so it probably exaggerates differences between layers. The slab's free faces can set its gap. The melt's height is fixed by an assumed volume for each oxide, which the added thickness mostly repeats.", "note": "This is one small glass. Its step scatters from glass to glass by 0.6 to 1.2 V, depending on the layer, so only the mean of many is a prediction. A state's shares are as the DFT code divides it among the atoms, and another division would give other shares.", "zero_of_the_shifts": "The blank only adds HfO₂ to HfO₂, which should shift nothing, yet its vacuum step lies 0.26 ± 0.05 V from that of the stack with no layer, for an unknown cause. So the zero of these shifts is unsure by about that much, and those from the blank were mostly more negative than the measured ones. This layer's mean shift is negative from the blank and positive from the stack with no layer, so the calculation doesn't show which way it moves a threshold.", "threshold_shift_of_all_cells_V": {"mean": -0.114, "standard_error": 0.075, "cells": 125, "mean_from_the_stack_with_no_layer": 0.138}, "r2SCAN": {"vacuum_step_hafnia_less_silica_eV": -0.938, "slab_gap_eV": 4.422, "highest_filled_state_shares": {"Si": 0.0, "O": 0.95, "Hf": 0.05, "P": 0.0, "Zr": 0.0}, "lowest_empty_state_shares": {"Si": 0.0, "O": 0.4, "Hf": 0.46, "P": 0.0, "Zr": 0.13}, "threshold_shift_V": 0.087, "largest_force_left_eV_per_angstrom": 0.066, "dopants": {"P": {"effective_coordination_number": 3.97, "oxygen_bond_angstrom": 1.537, "share_of_its_oxygens_on_Si": 0.25, "share_of_its_oxygens_on_Hf": 0.38}, "Zr": {"effective_coordination_number": 4.31, "oxygen_bond_angstrom": 2.002, "share_of_its_oxygens_on_Si": 0.35, "share_of_its_oxygens_on_Hf": 0.39}}, "Si_O_Si_bridges": 43, "oxygens_on_one_Si": 10, "O_O_bonds": 0}, "structure_from_the_learned_potentials": {"cell_angstrom": [10.5, 10.5, 30.0], "elements": "Si O Si O O O O O O Si O O O O Si Si O Si O Si O O O O Si O Si Si O O Si O O Si Si Si O O O Si O Si O O O Si Si Si Si O O O O O O O O O O O Si Si O O Si O O Si O O O O O O O Hf Hf O O Hf O O O Hf O O Hf O Hf O O Hf O Hf O O Hf Hf O O Hf O O Hf O O O O Hf Hf Hf O O O O O Hf O Hf O O O O O O O O Hf Hf O O O Hf Hf Hf O O O O O O Hf Hf O O O O P Zr O Zr Zr O O O O O Zr O O O O P O O Zr O Zr O", "tags": "0001010000110101000111100111100111110110010100100001100100011101111000111121211111212121212121111122121121212222111221222221121112212212122212221111111111111111111111111", "positions_angstrom": [[9.522, 5.212, 6.668], [1.116, 10.161, 7.878], [8.882, 2.516, 6.661], [0.633, 10.42, 12.006], [2.77, 6.05, 5.835], [10.071, 9.307, 18.66], [8.828, 3.955, 5.884], [6.67, 3.954, 9.234], [2.35, 8.626, 5.953], [1.227, 9.735, 6.288], [10.19, 7.782, 12.984], [8.298, 5.841, 12.561], [7.623, 1.512, 6.394], [4.507, 8.137, 10.428], [9.323, 7.994, 6.607], [3.414, 4.449, 9.42], [2.025, 3.406, 5.573], [4.542, 7.228, 9.118], [2.175, 1.933, 7.623], [0.728, 0.793, 13.376], [0.146, 1.317, 9.328], [9.849, 1.234, 14.058], [1.419, 10.226, 14.481], [5.944, 7.46, 8.299], [6.15, 8.318, 6.919], [1.706, 2.031, 13.009], [8.848, 7.337, 12.202], [10.097, 8.203, 9.682], [2.451, 0.306, 10.053], [8.635, 5.38, 8.035], [1.447, 2.0, 6.166], [8.469, 1.419, 10.67], [6.095, 2.188, 11.176], [6.746, 9.626, 13.139], [8.958, 4.434, 12.068], [2.635, 0.069, 15.563], [1.71, 0.561, 5.445], [4.222, 3.066, 9.645], [5.361, 9.567, 12.354], [3.375, 7.465, 6.403], [9.518, 6.581, 5.825], [7.508, 1.832, 11.88], [7.717, 8.217, 6.5], [4.397, 5.711, 9.662], [3.365, 7.484, 8.029], [2.111, 4.739, 6.549], [1.732, 9.676, 11.061], [8.258, 4.146, 9.01], [6.875, 0.624, 7.56], [3.033, 4.495, 7.844], [9.944, 7.774, 8.113], [7.36, 0.622, 12.962], [10.479, 4.381, 12.59], [5.924, 9.937, 7.012], [8.842, 2.826, 8.258], [9.461, 9.596, 10.144], [4.935, 7.755, 5.948], [0.576, 4.932, 7.047], [10.242, 9.147, 5.919], [1.145, 8.422, 10.185], [9.2, 0.546, 9.53], [5.763, 2.669, 9.656], [5.98, 1.523, 8.552], [9.258, 7.183, 10.63], [4.276, 8.409, 12.008], [8.946, 4.31, 10.453], [7.709, 8.436, 12.633], [1.67, 0.915, 8.776], [10.326, 1.927, 6.289], [8.086, 10.448, 8.405], [4.922, 2.647, 17.641], [2.812, 9.09, 12.098], [6.764, 1.332, 19.023], [9.468, 8.44, 16.003], [1.48, 4.705, 24.55], [8.759, 7.892, 17.737], [8.486, 6.15, 23.02], [2.032, 10.087, 16.975], [8.534, 8.943, 20.67], [10.347, 8.032, 20.492], [9.599, 3.701, 15.902], [1.449, 1.123, 20.857], [6.729, 2.314, 22.544], [10.195, 2.623, 20.488], [1.474, 2.262, 24.488], [5.102, 6.575, 20.917], [3.229, 3.557, 24.126], [8.363, 6.377, 20.945], [6.73, 3.564, 24.131], [7.354, 9.258, 18.425], [4.984, 9.956, 24.547], [3.104, 2.446, 20.412], [10.227, 7.557, 22.529], [3.39, 7.511, 20.386], [8.611, 1.167, 20.83], [1.494, 6.45, 20.825], [8.569, 0.314, 18.931], [5.131, 0.185, 18.917], [6.734, 10.284, 22.734], [8.486, 9.962, 24.545], [6.571, 2.739, 20.464], [3.234, 5.028, 22.735], [3.297, 6.2, 18.868], [6.822, 7.869, 20.374], [10.23, 10.283, 22.723], [6.659, 4.223, 18.906], [3.228, 2.307, 22.539], [10.114, 4.109, 19.062], [4.984, 0.899, 23.025], [10.233, 8.811, 24.113], [1.481, 0.896, 23.012], [10.222, 2.311, 22.533], [4.744, 3.708, 20.404], [10.399, 1.387, 18.854], [10.051, 6.778, 18.992], [8.482, 2.269, 24.496], [4.984, 6.146, 23.023], [2.806, 3.673, 18.685], [3.235, 8.809, 24.117], [6.744, 7.562, 22.538], [3.237, 7.556, 22.534], [3.235, 10.28, 22.726], [4.978, 4.708, 24.555], [1.74, 8.905, 20.091], [4.928, 8.921, 19.869], [1.483, 7.514, 24.482], [4.984, 1.179, 20.857], [1.411, 5.076, 19.151], [8.398, 5.174, 19.307], [8.493, 7.518, 24.495], [6.732, 5.035, 22.741], [8.848, 5.746, 17.087], [8.481, 0.903, 23.018], [1.482, 6.142, 23.016], [4.652, 4.551, 18.442], [4.976, 2.264, 24.5], [8.361, 3.679, 20.748], [4.988, 7.515, 24.493], [8.483, 4.712, 24.552], [10.232, 5.029, 22.731], [3.259, 0.902, 18.974], [6.738, 8.812, 24.123], [10.229, 3.558, 24.122], [1.484, 9.956, 24.537], [2.278, 4.381, 10.571], [7.215, 6.814, 18.72], [8.556, 0.998, 16.96], [10.051, 5.121, 16.298], [4.731, 2.885, 15.775], [2.241, 7.267, 15.183], [3.83, 6.298, 14.78], [8.512, 2.04, 15.387], [10.265, 5.969, 15.04], [3.868, 9.602, 14.962], [6.401, 9.546, 14.769], [3.221, 1.558, 15.479], [8.102, 3.147, 12.658], [1.864, 3.908, 12.47], [1.465, 3.71, 20.745], [3.144, 4.635, 13.802], [5.161, 7.681, 15.885], [0.861, 5.165, 17.093], [5.18, 9.178, 15.691], [4.403, 7.184, 13.043], [6.551, 2.492, 15.168], [0.398, 7.913, 14.788], [5.218, 10.041, 16.941], [1.394, 0.022, 18.87], [4.518, 4.892, 16.293]]}, "structure_after_r2SCAN": {"cell_angstrom": [10.5, 10.5, 30.0], "elements": "Si O Si O O O O O O Si O O O O Si Si O Si O Si O O O O Si O Si Si O O Si O O Si Si Si O O O Si O Si O O O Si Si Si Si O O O O O O O O O O O Si Si O O Si O O Si O O O O O O O Hf Hf O O Hf O O O Hf O O Hf O Hf O O Hf O Hf O O Hf Hf O O Hf O O Hf O O O O Hf Hf Hf O O O O O Hf O Hf O O O O O O O O Hf Hf O O O Hf Hf Hf O O O O O O Hf Hf O O O O P Zr O Zr Zr O O O O O Zr O O O O P O O Zr O Zr O", "tags": "0001010000110101000111100111100111110110010100100001100100011101111000111121211111212121212121111122121121212222111221222221121112212212122212221111111111111111111111111", "positions_angstrom": [[9.522, 5.212, 6.668], [1.116, 10.161, 7.878], [8.882, 2.516, 6.661], [0.718, 10.413, 11.937], [2.77, 6.05, 5.835], [10.424, 9.419, 18.454], [8.828, 3.955, 5.884], [6.67, 3.954, 9.234], [2.35, 8.626, 5.953], [1.227, 9.735, 6.288], [10.332, 7.789, 12.816], [8.405, 5.833, 12.562], [7.623, 1.512, 6.394], [4.532, 8.191, 10.377], [9.323, 7.994, 6.607], [3.428, 4.459, 9.411], [2.025, 3.406, 5.573], [4.542, 7.228, 9.118], [2.175, 1.933, 7.623], [0.895, 0.833, 13.26], [0.16, 1.324, 9.327], [10.022, 1.296, 13.917], [1.628, 10.302, 14.358], [5.944, 7.46, 8.299], [6.15, 8.318, 6.919], [1.895, 2.037, 12.857], [8.947, 7.318, 12.147], [10.134, 8.2, 9.669], [2.506, 0.284, 10.005], [8.635, 5.38, 8.035], [1.447, 2.0, 6.166], [8.481, 1.445, 10.612], [6.125, 2.208, 11.189], [6.874, 9.62, 13.058], [9.041, 4.426, 12.041], [2.868, 0.148, 15.41], [1.71, 0.561, 5.445], [4.234, 3.079, 9.659], [5.476, 9.595, 12.282], [3.375, 7.465, 6.403], [9.518, 6.581, 5.825], [7.561, 1.845, 11.852], [7.717, 8.217, 6.5], [4.409, 5.72, 9.67], [3.365, 7.484, 8.029], [2.111, 4.739, 6.549], [1.811, 9.648, 11.015], [8.258, 4.146, 9.01], [6.875, 0.624, 7.56], [3.033, 4.495, 7.844], [9.944, 7.774, 8.113], [7.482, 0.611, 12.894], [10.558, 4.333, 12.547], [5.924, 9.937, 7.012], [8.842, 2.826, 8.258], [9.498, 9.594, 10.131], [4.935, 7.755, 5.948], [0.576, 4.932, 7.047], [10.242, 9.147, 5.919], [1.191, 8.4, 10.156], [9.218, 0.538, 9.515], [5.774, 2.668, 9.664], [5.98, 1.523, 8.552], [9.285, 7.15, 10.562], [4.376, 8.446, 11.965], [8.976, 4.31, 10.432], [7.815, 8.421, 12.553], [1.67, 0.915, 8.776], [10.326, 1.927, 6.289], [8.086, 10.448, 8.405], [5.25, 2.722, 17.51], [2.887, 9.078, 12.074], [7.123, 1.448, 18.854], [9.751, 8.54, 15.791], [1.849, 4.886, 24.351], [9.097, 8.022, 17.551], [8.854, 6.331, 22.821], [2.318, 10.162, 16.829], [8.89, 9.112, 20.432], [10.695, 8.148, 20.287], [9.894, 3.79, 15.725], [1.795, 1.294, 20.666], [7.097, 2.496, 22.345], [10.551, 2.772, 20.292], [1.842, 2.443, 24.288], [5.47, 6.731, 20.709], [3.598, 3.739, 23.928], [8.764, 6.559, 20.742], [7.099, 3.746, 23.932], [7.686, 9.375, 18.218], [5.352, 10.137, 24.348], [3.453, 2.609, 20.213], [10.596, 7.738, 22.33], [3.752, 7.666, 20.189], [8.953, 1.336, 20.652], [1.853, 6.604, 20.621], [8.908, 0.417, 18.784], [5.455, 0.358, 18.741], [7.102, 10.466, 22.534], [8.855, 10.143, 24.346], [6.941, 2.883, 20.267], [3.602, 5.21, 22.536], [3.663, 6.346, 18.669], [7.167, 8.029, 20.169], [10.599, 10.465, 22.524], [7.026, 4.338, 18.698], [3.597, 2.488, 22.34], [10.472, 4.24, 18.868], [5.352, 1.08, 22.826], [10.602, 8.992, 23.914], [1.85, 1.077, 22.813], [10.591, 2.492, 22.334], [5.104, 3.859, 20.21], [10.719, 1.508, 18.677], [10.423, 6.895, 18.779], [8.85, 2.45, 24.297], [5.352, 6.328, 22.824], [3.159, 3.824, 18.484], [3.603, 8.991, 23.918], [7.112, 7.744, 22.339], [3.606, 7.737, 22.335], [3.604, 10.462, 22.527], [5.346, 4.889, 24.356], [2.088, 9.045, 19.915], [5.274, 9.082, 19.691], [1.852, 7.695, 24.283], [5.333, 1.346, 20.661], [1.761, 5.227, 18.947], [8.759, 5.309, 19.119], [8.862, 7.7, 24.296], [7.101, 5.216, 22.542], [9.188, 5.852, 16.903], [8.85, 1.084, 22.819], [1.851, 6.323, 22.817], [5.007, 4.691, 18.274], [5.345, 2.446, 24.301], [8.719, 3.842, 20.564], [5.357, 7.696, 24.294], [8.851, 4.894, 24.352], [10.601, 5.21, 22.532], [3.579, 1.043, 18.797], [7.107, 8.993, 23.924], [10.597, 3.74, 23.924], [1.853, 10.137, 24.338], [2.276, 4.422, 10.536], [7.569, 6.939, 18.54], [8.858, 1.09, 16.799], [10.37, 5.208, 16.106], [4.973, 2.936, 15.651], [2.464, 7.358, 15.059], [4.017, 6.319, 14.698], [8.753, 2.147, 15.257], [10.562, 6.039, 14.836], [4.087, 9.666, 14.818], [6.592, 9.503, 14.682], [3.442, 1.636, 15.316], [8.182, 3.146, 12.628], [1.966, 3.945, 12.449], [1.823, 3.878, 20.542], [3.277, 4.666, 13.746], [5.29, 7.719, 15.827], [1.196, 5.237, 16.871], [5.356, 9.205, 15.595], [4.574, 7.198, 12.951], [6.778, 2.525, 15.024], [0.648, 8.001, 14.574], [5.43, 10.091, 16.819], [1.724, 0.155, 18.71], [4.812, 4.946, 16.141]]}, "run_times": ["melt and quench of 2 cells with the learned potential PET-MAD, 64 runs (169 atoms): 2,249 to 5,240 s each on 4 vCPUs (AMD EPYC, Intel Xeon).", "r²SCAN relaxation, 126 runs (169 atoms): 118 to 813 s each on 16 vCPUs (AMD EPYC, Intel Xeon).", "HSE06 single point, 3 runs (169 atoms): 500 to 731 s each on 16 vCPUs (AMD EPYC)."]}